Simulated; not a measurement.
{"material": "amorphous Al₅₇Ta₃₄Si₉ oxide", "family": "amorphous high-κ oxides", "design": {"base": "Al", "second": "Si", "second_percent": 9, "third": "Ta", "third_percent": 34, "fourth": null, "fourth_percent": 0, "nitrogen": 0}, "nominal_atomic_percent": {"Al": 19.76, "O": 65.34, "Si": 3.12, "Ta": 11.79}, "method": "One cell of this glass, which learned potentials quenched from the melt and DFT then relaxed. One cell's values scatter about the glass's. Springs kept the hot anions from pairing. So fast a quench leaves more disorder than a real glass has, and the composition may really crystallise or unmix. VASP then calculated the cells in r²SCAN+rVV10 at one k-point, without spin. A cell counts as relaxed if no force is over 0.15 eV/Å. A learned potential proposes how the ions follow a strain or a field, and directions in which it slides are pinned. That can leave one cell's modulus a fifth too high. The moduli are Voigt's averages, an upper bound. Neighbours are counted within 1.32 times the cation's usual distance to its three nearest anions, and their means are over the cations. The mean bond length averages each kind of bond's median. The formation energy is from the elements' crystals and molecules, whose runs had their own cutoff and k-meshes, with no correction. The electrons' responses are plain r²SCAN's. The spectrum is of independent electrons on a finer mesh, with the empty bands raised by HSE06's shift. Tauc's line is fitted where α is 30,000 to 200,000 per cm, and no gap is given where it ends well below the cells' lowest transitions. The index is at 633 nm, from ε∞ in a finite field, with that spectrum's dispersion.", "check_against_measurements": {"summary": "Against measurements on dense films and bulk glasses of oxides and oxynitrides, this method's mean error, and its root-mean-square error in a change, were: density 1% low and 5% (45 cases); Young's modulus 18% low and 21% (29 cases); index 1% high and 3% (34 cases); dielectric constant κ 3% low and 37% (76 cases); Tauc gap 13% low and 23% (31 cases, and 1 with no value). Over amorphous materials of all sorts, they were 1% high and 2% for 50 bond lengths, and 1% high and 13% for 53 coordination numbers. No formation energy or thermal conductivity was compared.", "properties": {"density": {"bar": "met", "least_change_taken_as_resolved": "12%"}, "Young's modulus": {"bar": "missed, with an error in a change of 21% (23% among films), against a bar of 11% and 64% for predicting no change", "least_change_taken_as_resolved": "26%"}, "refractive index": {"bar": "missed, with an error in a change of 4.1% among films, against a bar of 3.5% and 19% for predicting no change", "least_change_taken_as_resolved": "7%"}, "dielectric constant κ": {"bar": "missed, with an error in a change of 37% (45% among films), against a bar of 15% and 90% for predicting no change", "least_change_taken_as_resolved": "57%"}, "Tauc gap": {"bar": "missed, with an error in a change of 23%, against a bar of 9% and 39% for predicting no change", "least_change_taken_as_resolved": "26%"}, "mean bond length": {"bar": "missed, with an error in a change of 2.7% among films, against a bar of 2% and 22% for predicting no change", "least_change_taken_as_resolved": "4%"}, "mean coordination number": {"bar": "missed, with an error in a change of 13% (15% among films), against a bar of 10% and 69% for predicting no change", "least_change_taken_as_resolved": "17%"}}}, "atoms_in_the_cell": {"Al": 20, "O": 66, "Si": 3, "Ta": 12}, "density_g_per_cm3": 4.913, "youngs_modulus_gpa": 108.991, "mean_coordination": 4.857, "mean_bond_length_angstrom": 1.862, "formation_energy_ev_per_atom": -3.082, "static_dielectric_constant": 9.261, "refractive_index": 1.786, "tauc_gap_ev": 5.198, "bulk_modulus_gpa": 86.703, "shear_modulus_gpa": 42.229, "electronic_dielectric_constant": 3.106, "hse06_gap_between_levels_at_gamma_ev": 4.816, "failures": [], "structure_from_the_learned_potential": {"cubic_cell_side_angstrom": 10.94, "positions_angstrom": {"Al": [[3.983, 2.779, 9.853], [2.774, 10.151, 2.167], [10.708, 9.66, 10.202], [5.051, 6.455, 2.232], [2.94, 7.901, 8.477], [9.915, 5.539, 1.73], [7.514, 5.208, 10.097], [9.427, 8.724, 5.002], [6.727, 9.427, 5.689], [3.19, 7.551, 0.564], [9.717, 5.243, 5.062], [1.834, 4.641, 5.526], [2.141, 5.364, 9.303], [10.357, 0.062, 2.619], [4.972, 0.355, 3.749], [6.015, 0.87, 6.791], [10.353, 6.494, 9.85], [9.689, 3.104, 2.751], [10.518, 3.545, 10.471], [8.169, 9.804, 8.107]], "O": [[3.353, 4.19, 9.223], [6.03, 5.586, 6.037], [10.197, 9.365, 3.405], [10.691, 0.436, 5.666], [5.953, 1.33, 2.565], [3.242, 6.126, 1.612], [10.64, 1.751, 3.313], [3.574, 4.518, 5.972], [10.046, 9.814, 8.491], [10.186, 6.905, 8.148], [10.93, 8.9, 5.991], [7.77, 8.614, 9.367], [9.081, 5.733, 10.857], [10.22, 3.816, 1.229], [2.677, 6.957, 9.97], [0.752, 1.245, 7.866], [4.871, 7.879, 0.947], [6.688, 3.814, 10.848], [6.089, 0.117, 5.11], [7.301, 1.408, 0.504], [8.198, 0.414, 9.102], [3.698, 1.568, 4.134], [0.221, 5.074, 6.062], [4.143, 7.141, 7.514], [3.672, 9.373, 9.171], [4.117, 6.64, 3.776], [10.746, 7.971, 10.74], [2.937, 1.415, 9.41], [6.994, 2.23, 7.55], [7.947, 2.78, 2.513], [8.547, 4.192, 5.803], [9.68, 4.755, 3.396], [4.133, 9.948, 3.172], [1.218, 7.949, 3.511], [9.765, 6.961, 5.305], [8.981, 3.089, 9.696], [5.381, 1.64, 9.569], [5.794, 3.038, 5.445], [7.324, 4.799, 8.39], [10.611, 10.112, 1.028], [3.404, 0.005, 0.715], [5.479, 8.211, 5.505], [1.671, 4.655, 3.733], [1.766, 6.146, 7.799], [8.587, 0.202, 2.584], [5.383, 4.652, 2.341], [1.564, 8.629, 7.667], [2.263, 6.568, 5.367], [9.305, 7.199, 2.323], [4.209, 2.827, 0.672], [8.397, 9.323, 6.362], [0.483, 5.02, 9.911], [6.719, 6.754, 2.662], [1.189, 10.524, 9.642], [7.663, 8.813, 1.359], [4.348, 1.48, 7.017], [1.842, 2.73, 5.519], [0.59, 6.34, 1.763], [2.144, 10.822, 5.957], [2.065, 8.723, 1.296], [1.409, 0.002, 3.052], [5.857, 10.095, 10.586], [0.621, 2.177, 10.394], [6.471, 10.264, 7.448], [7.809, 8.683, 4.101], [6.471, 6.518, 10.484]], "Si": [[7.812, 7.881, 2.699], [1.314, 1.191, 9.377], [7.555, 1.241, 2.099]], "Ta": [[6.986, 4.099, 6.7], [2.201, 6.343, 3.254], [7.474, 1.973, 9.572], [4.259, 10.856, 10.059], [1.275, 1.008, 4.765], [3.967, 2.655, 5.654], [0.44, 7.052, 6.729], [6.635, 8.353, 10.814], [0.116, 8.294, 1.973], [0.609, 10.318, 7.225], [4.502, 6.676, 5.78], [5.812, 3.169, 1.454]]}}, "structure_relaxed_by_dft": {"cubic_cell_side_angstrom": 10.918, "positions_angstrom": {"Al": [[3.975, 2.781, 9.853], [2.792, 10.115, 2.141], [10.688, 9.642, 10.182], [5.044, 6.432, 2.224], [2.892, 7.824, 8.438], [9.882, 5.538, 1.721], [7.465, 5.215, 10.073], [9.399, 8.706, 4.983], [6.72, 9.411, 5.686], [3.196, 7.537, 0.558], [9.709, 5.229, 5.064], [1.846, 4.642, 5.528], [2.116, 5.348, 9.296], [10.323, 0.062, 2.617], [4.957, 0.349, 3.751], [6.005, 0.864, 6.783], [10.301, 6.497, 9.814], [9.68, 3.111, 2.752], [10.497, 3.541, 10.445], [8.176, 9.787, 8.107]], "O": [[3.323, 4.17, 9.182], [6.033, 5.564, 5.995], [10.169, 9.355, 3.407], [10.697, 0.456, 5.62], [5.93, 1.332, 2.584], [3.257, 6.102, 1.594], [10.644, 1.751, 3.293], [3.579, 4.508, 6.0], [10.054, 9.815, 8.469], [10.156, 6.907, 8.113], [10.907, 8.893, 5.948], [7.812, 8.585, 9.365], [9.029, 5.75, 10.833], [10.182, 3.818, 1.221], [2.664, 6.924, 9.966], [0.767, 1.238, 7.868], [4.867, 7.888, 0.963], [6.659, 3.824, 10.837], [6.074, 0.115, 5.108], [7.279, 1.433, 0.528], [8.191, 0.413, 9.109], [3.652, 1.534, 4.15], [0.231, 5.069, 6.072], [4.161, 7.126, 7.503], [3.645, 9.297, 9.152], [4.105, 6.628, 3.764], [10.73, 7.956, 10.715], [2.943, 1.415, 9.393], [6.986, 2.207, 7.529], [7.942, 2.785, 2.546], [8.556, 4.155, 5.789], [9.682, 4.762, 3.394], [4.137, 9.913, 3.165], [1.199, 7.914, 3.522], [9.749, 6.947, 5.288], [8.968, 3.094, 9.68], [5.382, 1.671, 9.565], [5.772, 2.994, 5.429], [7.279, 4.756, 8.377], [10.57, 10.088, 1.033], [3.445, 10.895, 0.697], [5.473, 8.207, 5.482], [1.699, 4.623, 3.736], [1.785, 6.195, 7.81], [8.557, 0.205, 2.62], [5.37, 4.629, 2.368], [1.557, 8.635, 7.619], [2.255, 6.551, 5.36], [9.286, 7.198, 2.312], [4.152, 2.835, 0.692], [8.391, 9.316, 6.352], [0.451, 5.018, 9.874], [6.718, 6.714, 2.641], [1.209, 10.511, 9.713], [7.618, 8.82, 1.365], [4.337, 1.457, 7.038], [1.837, 2.731, 5.52], [0.59, 6.322, 1.744], [2.157, 10.804, 5.925], [2.067, 8.689, 1.304], [1.424, 10.906, 3.012], [5.876, 10.096, 10.492], [0.637, 2.187, 10.393], [6.466, 10.239, 7.444], [7.781, 8.662, 4.097], [6.399, 6.518, 10.417]], "Si": [[7.785, 7.868, 2.686], [1.319, 1.179, 9.387], [7.537, 1.253, 2.119]], "Ta": [[6.977, 4.071, 6.668], [2.194, 6.315, 3.227], [7.454, 1.98, 9.552], [4.236, 10.814, 9.983], [1.316, 1.022, 4.697], [3.94, 2.64, 5.679], [0.441, 7.063, 6.696], [6.611, 8.351, 10.775], [0.112, 8.28, 1.974], [0.606, 10.323, 7.158], [4.5, 6.669, 5.763], [5.778, 3.153, 1.455]]}}, "run_times": ["melt and quench on the learned potential PET-MAD-S 1.6 (with VASP's single points, to correct its pressure), 6 runs (98 to 101 atoms): 2,569 to 6,510 s each on 4 vCPUs (AMD EPYC, Intel Xeon).", "r²SCAN+rVV10 relaxation in VASP, 6 runs (98 to 101 atoms): 273 to 1,288 s each on 16 vCPUs (AMD EPYC, Intel Xeon).", "r²SCAN response to a field in VASP, 4 runs (101 atoms): 1,199 to 2,169 s each on 16 vCPUs (AMD EPYC, Intel Xeon).", "r²SCAN+rVV10 force constants in VASP, 4 runs (101 atoms): 598 to 895 s each on 16 vCPUs (AMD EPYC, Intel Xeon).", "r²SCAN+rVV10 elastic constants in VASP, 6 runs (98 to 101 atoms): 575 to 1,509 s each on 16 vCPUs (AMD EPYC, Intel Xeon).", "HSE06 levels in VASP, 4 runs (101 atoms): 143 to 215 s each on 16 vCPUs (AMD EPYC, Intel Xeon).", "r²SCAN optical spectrum in VASP, 4 runs (101 atoms): 482 to 612 s each on 16 vCPUs (AMD EPYC, Intel Xeon)."]}